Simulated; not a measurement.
{"formula": "Be2NpI8", "space_group": "C2/m", "property": "electric field gradients and quadrupole couplings", "method": {"name": "r²SCAN+rVV10", "program": "dft", "known_error": "In our tests on 74 crystals, none a known magnet or with a U, 83 quadrupole couplings lay typically 10% from the measured ones, but small ones can be far off, and in four salts with nearly degenerate d orbitals Fe's Mössbauer splittings were mostly 1.6 to 3 times too large."}, "notes": ["The gradients are for atoms at rest. Vzz is the tensor's principal value of largest size. A coupling is the size of eQVzz/h, for the isotope's tabulated quadrupole moment Q (Stone, IAEA, INDC(NDS)-0833, 2021). A site's number counts its element's sites in the structure's order.", "Spin–orbit coupling is left out, which can move the gradients at and beside Np and I. In our tests it moved some heavy elements' by next to nothing, and Bi's in Bi₂Se₃ by over half.", "The gradients are those of the magnetic state, whose order, uneven filling of the orbitals or slight distortion can give a site a gradient or an asymmetry that the structure's symmetry forbids. Where it makes a site's atoms differ, the largest is given. An NQR line leaves out the hyperfine field of that order, which would split it.", "The remaining notes are on the crystal's structure and ground state.", "A partly filled 5f shell has several states in r²SCAN, and a calculation can end in one that is up to 0.1 eV per atom above the lowest, with another gap and another ranking of the magnetic orders.", "The ground state's moments on neptunium are the spins alone, without the orbital moments that spin–orbit coupling brings. The real moments on neptunium, and their order, may be quite different, or they may vanish.", "r²SCAN puts the filled 5f levels of neptunium too high and the empty ones too low, so the real gap may be much wider than r²SCAN's, as it was by 1.5 to 2 eV in our tests of three dioxides.", "r²SCAN+rVV10 can choose the wrong magnetic order, or give one to a crystal that really has none."], "caution": "The crystal's structure or ground state is in some doubt; see the notes after the results.", "structure": {"cell": {"a": 14.25, "b": 8.663, "c": 6.777, "beta": 92.74}, "sites": [["Be", "4i", 0.1797, 0, 0.6341], ["Np", "2a", 0, 0, 0], ["I", "4i", 0.1744, 0, 0.2689], ["I", "4i", 0.3359, 0, 0.7398], ["I", "8j", 0.092, 0.2297, 0.7421]], "relaxed_in": "r²SCAN+rVV10", "starting_structure": "a calculated one from the Alexandria database"}, "values": {"sites": {"Be": {"Vzz_1e21_V_per_m2": -0.33, "asymmetry": 0.15, "isotope": "9Be", "quadrupole_coupling_size_MHz": 0.423, "highest_NQR_line_MHz": 0.212}, "Np": {"Vzz_1e21_V_per_m2": null}, "I1": {"Vzz_1e21_V_per_m2": 30.8, "asymmetry": 0.64, "Vzz_axis": "at 18° to its shortest bond (to Be)", "isotope": "127I", "quadrupole_coupling_size_MHz": 513, "highest_NQR_line_MHz": 144}, "I2": {"Vzz_1e21_V_per_m2": 38.6, "asymmetry": 0.11, "Vzz_axis": "towards a neighbouring Be", "isotope": "127I", "quadrupole_coupling_size_MHz": 642, "highest_NQR_line_MHz": 192}, "I3": {"Vzz_1e21_V_per_m2": -25.9, "asymmetry": 0.71, "Vzz_axis": "at 89° to its shortest bond (to Be)", "isotope": "127I", "quadrupole_coupling_size_MHz": 431, "highest_NQR_line_MHz": 120}}}, "ground_state": {"method": "r²SCAN+rVV10", "program": "dft", "energy_above_hull_meV_per_atom": 61, "magnetic_order": "antiferromagnetic"}, "notes_on_the_results": {"notes": ["In 10²¹ V/m², Vzz comes out as −8.39 (asymmetry 0.59) at Np. That isn't given as a value, since the f shell may be partly filled, and this calculation can't be relied on for which of its orbitals are filled.", "By Löwdin's projections, I1's p orbital along the axis of Vzz holds 1.51 electrons, and the two across it 1.78 each on average; I2's p orbital along the axis of Vzz holds 1.56 electrons, and the two across it 1.88 each on average; I3's p orbital along the axis of Vzz holds 1.81 electrons, and the two across it 1.61 each on average. These counts move charge from anions to cations, so they compare only between sites with like neighbours, and to about 0.03 electron. In our tests such counts followed large changes of a gradient, but not always those of about 10%.", "The remaining notes are on the crystal's structure and ground state.", "The crystal's relaxation moved far from the starting structure.", "The ground state's band edges weren't searched for again with spin–orbit coupling, so its gap with that may be too wide."]}, "run_times": {"this_property": ["r²SCAN+rVV10 single point with electric field gradients (22 atoms, 48 k-points, spin-polarised): 11 min on 32 vCPUs (Intel Xeon).", "r²SCAN+rVV10 single point (22 atoms, 48 k-points, spin-polarised): 13 min on 32 vCPUs (Intel Xeon).", "Together these used 13 vCPU-hours."]}}